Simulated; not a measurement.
{"what": "Modifying a surface, as before an etch: added F, on bare Pd(100)", "coverage": "1 F atom in the cell, which is 0.8 per nm², or 1/16 for each (1×1) cell of the unreconstructed face", "series": "The coverage changes, through 1, 4, 8, 12, 16, 24 and 32 in the cell.", "method": "Plane-wave PAW DFT in our DFT code, with a smooth cutoff centred on 570 eV, a Γ-centred 3×3 mesh, a dipole correction, and Gaussian smearing of 0.2 eV, extrapolated to zero. Slabs and gases were relaxed in r²SCAN+rVV10. RPBE and rev-vdW-DF2 are single points on the r²SCAN+rVV10 structures and lattice, and of those only rev-vdW-DF2 has dispersion. The cell keeps the untreated lattice, so a modified layer can be strained. Energies have no zero-point, thermal or spin–orbit terms, and none is a barrier. Each slab's energy had a search for lower electronic states, spin-polarised ones included. Each gas is the lowest of a few shapes, in each functional's own lowest spin, which needn't be the measured ground state.", "starting_surface": "Pd₈₀, over 121.1 Å². The slab was cut from the bulk crystal, with 5 atomic layers. The lowest 2 are held at the bulk's places.", "search": "Basin hopping with short anneals, on the learned potentials PET-MAD-XS and PET-MAD-S (1.6), which have no spin, tried 5,883 structures, with the added atoms on the surface, in its bonds and beneath it. The lowest structures with other added elements were also tried here, first on a learned potential. The surface's own atoms could move, but none was added or lost. A structure didn't count if a molecule had come off, if two like added atoms had bonded, if one lay among the held atoms, or if it stood over 6 Å above the starting top. DFT calculated 2 of them and relaxed 2, with PET-MAD-S choosing the optimiser's steps. The lowest in this cell needn't be the real surface's form, nor one that it can reach.", "known_errors": "This kind's check against measurements passed for structures, and missed for energies and levels. In r²SCAN+rVV10, 25 bond lengths of adatoms on metals, Si and Ge were off by a mean 1.3% (0.03 Å), and the commonest site was right in all 30 layers, though for I on Ni(100) the lowest structure was a rebuilt one, and not the measured overlayer. It overbound H, O, Cl and I on metals by a mean 12% of the bond to the free atom (0.41 eV in 14 cases, against a mark of 8%), and by 28% in the four with a halogen. On those 14, rev-vdW-DF2 erred by 12% and RPBE by 5%. They take the lowest calculated coverage, which can be below the measured one. In r²SCAN+rVV10, eight changes of a work function, ionisation energy or electron affinity were off by a mean 38% (0.51 eV, against a mark of 25%), and 11 of 12 measured signs were right. The largest error was 87% (2.6 eV), for O on diamond, where the search found a rebuilt layer that the real surface needn't have. Against nine measured enthalpies of reactions among main-group gases, the bare electronic energies were off by a mean 2% (0.16 eV) in r²SCAN+rVV10, 8% in RPBE, 5% in rev-vdW-DF2 and 2% in HSE06. Against four of tungsten's fluorides, which also lack spin–orbit coupling, r²SCAN+rVV10 overbound by a mean 7% (0.9 eV). Removal energies haven't been checked against measurements, and aren't etch rates. They can jump by several eV between coverages, with how well the hole heals. Of about 1,600 whose remaining atoms another calculation also reached, a fifth were over 10% lower with the rest in its lowest known form. RPBE's removal energies can be far below the others'. In one test each on Si, TiN and HfO₂, relaxing the slabs in RPBE at its own volume raised them by 1, 5 and 19% (up to 0.65 eV), which closed under a fifth of that difference. A second search, twice as hard and from another seed, ended over 0.05 eV a cell above or below the first in 3 of 78 plain overlayers, and in 33 of 76 rebuilt layers. Those 33 differed by a median 3% of the mean reaction energy (0.04 eV), and four by over 10%. On the same structures and one k-point, VASP differed from our DFT code by a mean 0.7% in both 173 reaction energies (0.01 eV) and 100 removal energies (0.03 eV).", "doubts": ["Some of these results are doubtful; see the notes after them."], "lowest_structure_in_r²SCAN+rVV10": "The added atoms lie on the surface, and break none of its back bonds.", "reaction_energies_eV (negative is downhill)": [{"reaction": "1/2 F₂(g) → F(surface)", "mean_from_the_starting_surface": {"r²SCAN+rVV10": -2.7, "RPBE": -2.11, "rev-vdW-DF2": -2.4}, "methods_on_its_sign": "they agree"}, {"reaction": "F(g) → F(surface)", "mean_from_the_starting_surface": {"r²SCAN+rVV10": -3.56, "RPBE": -3.09, "rev-vdW-DF2": -3.58}, "methods_on_its_sign": "they agree"}, {"reaction": "HF(g) → F(surface) + 1/2 H₂(g)", "mean_from_the_starting_surface": {"r²SCAN+rVV10": 0.11, "RPBE": 0.59, "rev-vdW-DF2": 0.31}, "methods_on_its_sign": "they agree"}], "taking_off_an_atom": {"about": "The energy to take one atom of the surface into the gas, alone or with ligands from within 5 Å. PET-MAD-S ranked up to 12 unlike atoms that have enough within that reach, mostly with only their own and the nearest others, and DFT relaxed what the easiest of those left behind. That had no further search, so each value is an upper bound on its reaction's energy in this cell. A lone atom was taken from a modified site. Bonds and moves are net changes, since a like atom can drop into the hole. Only these products were tried.", "from_this_surface": [{"leaves_as": "Pd(g)", "its_unpaired_electrons_in_r²SCAN+rVV10": 0, "energy_eV": {"r²SCAN+rVV10": 4.92, "RPBE": 3.47, "rev-vdW-DF2": 4.56}, "methods_on_the_sign": "they agree", "bonds_cut": {"Pd–Pd": 8, "Pd–F": 1}, "net_bonds_gained_by_the_rest": {"Pd–F": 2}, "atoms_tried": 1, "largest_move_of_the_rest_Å": 1.53, "doubts": ["Some of these results are doubtful; see the notes after them."], "notes_on_the_results": {"doubts": ["It's magnetic in r²SCAN+rVV10 (29.2 μB over all atoms) but hardly or not at all in RPBE, so that may be r²SCAN's known excess of magnetism.", "In r²SCAN+rVV10 the program warned of: unconfirmed state.", "In RPBE the program warned of: unconfirmed state.", "In rev-vdW-DF2 the program warned of: unconfirmed state."]}}], "from_the_starting_surface": [{"leaves_as": "Pd(g)", "its_unpaired_electrons_in_r²SCAN+rVV10": 0, "energy_eV": {"r²SCAN+rVV10": 5.07, "RPBE": 3.61, "rev-vdW-DF2": 4.66}, "methods_on_the_sign": "they agree", "bonds_cut": {"Pd–Pd": 8}, "atoms_tried": 1, "largest_move_of_the_rest_Å": 0.07, "doubts": ["Some of these results are doubtful; see the notes after them."], "notes_on_the_results": {"doubts": ["It's magnetic in r²SCAN+rVV10 (28.3 μB over all atoms) but hardly or not at all in RPBE, so that may be r²SCAN's known excess of magnetism.", "In r²SCAN+rVV10 the program warned of: unconfirmed state.", "In RPBE the program warned of: unconfirmed state.", "In rev-vdW-DF2 the program warned of: unconfirmed state."]}}]}, "the_modified_layer": {"about": "All in r²SCAN+rVV10, as means over each group. For the surface's own atoms, two numbers are the values before and after the modification. Bonds are judged by distance. A back bond joins two of the starting surface's atoms, other than H and terminal groups, and counts as broken once it's 25% longer or another atom has gone into it. ICOHP (more negative for a stronger covalent bond, and not a bond energy) and the bond order ICOBI come from our DFT code's own, still provisional projection, and compare only between bonds of the same elements. Bader's charges are left out where their basins are in doubt. Löwdin's depend on the projection, and show only trends.", "added_atoms": [{"atoms": "1 F, bonded to 2 Pd", "height_over_those_Å": 1.52, "Bader_charge_e": -0.64, "Löwdin_charge_e": -0.57, "F–Pd": {"length_Å": 2.107, "ICOHP_eV": -1.73, "ICOBI": 0.22}}], "lowest_and_highest_added_atom_over_the_starting_top_Å": [1.58, 1.58], "mean_distance_to_the_nearest_like_added_atom_Å": {"F": 11.0}, "the_surface's_atoms": [{"atoms": "2 Pd, bonded to 1 F of the added atoms", "rise_Å": 0.06, "Bader_charge_e": [-0.03, 0.21], "change_of_Löwdin_charge_e": 0.23, "size_of_the_Hirshfeld_moment_μB": [0.28, 0.39], "back_bonds_an_atom": {"before": 8.0, "kept": 8.0}, "kept_back_bonds": {"to": "Pd", "length_Å": [2.744, 2.778], "ICOHP_eV": [-0.94, -0.84], "ICOBI": [0.176, 0.161]}}], "broken_back_bonds_in_the_cell": 0, "the_cell's_net_and_summed_absolute_moments_μB": {"before": [28.15, 28.3], "after": [28.77, 28.7]}}, "levels_eV": {"work_function_before_and_after": {"r²SCAN+rVV10": [5.14, 5.41], "RPBE": [4.9, 5.16], "rev-vdW-DF2": [5.39, 5.63]}, "its_change": {"r²SCAN+rVV10": 0.27, "RPBE": 0.25, "rev-vdW-DF2": 0.25}}, "other_structures": {"others_that_r²SCAN+rVV10_relaxed_to_within_0.01_to_0.2_eV_a_cell": 1, "some_with_other_sites_or_bonds (which needn't be the next lowest)": [{"r²SCAN+rVV10_energy_above_this_one_eV_a_cell": 0.04, "added_atoms": "1 F bonded to 4 Pd. Broken bonds of the surface's own: 0."}]}, "structure": {"about": "Relaxed in r²SCAN+rVV10, in Cartesian Å, and without its 32 deepest atoms.", "cell": [[11.004, 0.0, 0.0], [0.0, 11.004, 0.0], [0.0, 0.0, 27.0]], "added": ["F 11.00 4.08 11.33"], "others": ["Pd 1.46 4.14 9.82", "Pd 9.54 4.13 9.82", "Pd 6.85 4.12 9.76", "Pd 4.15 4.12 9.76", "Pd 4.13 6.88 9.76", "Pd 6.87 6.87 9.76", "Pd 6.87 1.37 9.76", "Pd 4.13 1.37 9.76", "Pd 6.88 9.62 9.75", "Pd 4.12 9.62 9.75", "Pd 1.38 1.36 9.75", "Pd 9.62 6.90 9.75", "Pd 1.38 6.91 9.75", "Pd 9.62 1.36 9.75", "Pd 9.63 9.63 9.75", "Pd 1.37 9.63 9.75", "Pd 0.00 2.76 7.86", "Pd 11.00 5.50 7.86", "Pd 2.74 5.49 7.84", "Pd 8.26 5.49 7.84", "Pd 2.75 2.76 7.84", "Pd 8.26 2.76 7.84", "Pd 5.50 8.25 7.83", "Pd 5.50 11.00 7.83", "Pd 5.50 5.50 7.82", "Pd 5.50 2.74 7.82", "Pd 8.25 8.25 7.82", "Pd 2.75 8.25 7.82", "Pd 2.75 0.00 7.82", "Pd 8.25 0.00 7.82", "Pd 0.00 0.01 7.82", "Pd 11.00 8.26 7.82", "Pd 1.37 4.13 5.90", "Pd 9.63 4.13 5.90", "Pd 4.12 4.12 5.89", "Pd 6.88 4.12 5.89", "Pd 1.38 1.39 5.89", "Pd 9.63 1.38 5.89", "Pd 1.38 6.87 5.89", "Pd 9.63 6.87 5.89", "Pd 6.88 9.62 5.89", "Pd 4.13 9.62 5.89", "Pd 9.63 9.63 5.88", "Pd 1.38 9.63 5.88", "Pd 4.13 6.87 5.88", "Pd 6.88 6.87 5.88", "Pd 4.13 1.37 5.88", "Pd 6.88 1.37 5.88"]}, "notes_on_the_results": {"doubts": ["It's magnetic in r²SCAN+rVV10 (28.7 μB over all atoms) but hardly or not at all in RPBE, so that may be r²SCAN's known excess of magnetism.", "In r²SCAN+rVV10 the program warned of: unconfirmed state.", "In RPBE the program warned of: unconfirmed state.", "In rev-vdW-DF2 the program warned of: unconfirmed state.", "Of the starting surface: It's magnetic in r²SCAN+rVV10 (28.3 μB over all atoms) but hardly or not at all in RPBE, so that may be r²SCAN's known excess of magnetism.", "Of the starting surface: In r²SCAN+rVV10 the program warned of: unconfirmed state.", "Of the starting surface: In RPBE the program warned of: unconfirmed state.", "Of the starting surface: In rev-vdW-DF2 the program warned of: unconfirmed state."]}, "run_times": ["r²SCAN+rVV10 relaxation of the starting surface in our DFT code, with other functionals' single points (80 atoms): 10,379 s on 16 vCPUs (Intel Xeon).", "r²SCAN+rVV10 relaxations of a gas in our DFT code, with other functionals' single points, 5 runs (1 to 2 atoms): 29 to 1,851 s each on 8 vCPUs (AMD EPYC).", "relaxations with the treatment undone, on the learned potential PET-MAD-S (1.6): 32 s on 32 vCPUs (Intel Xeon Platinum 8488C).", "r²SCAN+rVV10 relaxations of the surfaces that products leave behind, in our DFT code, with other functionals' single points, 2 runs (79 to 80 atoms): 2,116 to 2,350 s each on 32 vCPUs (AMD EPYC, Intel Xeon 6975P-C).", "basin hopping on the learned potentials PET-MAD-XS and PET-MAD-S (1.6), 2 runs (81 atoms): 667 to 899 s each on 16 vCPUs (AMD EPYC, Intel Xeon).", "r²SCAN+rVV10 relaxations of a coverage's candidates in our DFT code, with other functionals' single points (81 atoms): 2,667 s on 32 vCPUs (AMD EPYC).", "relaxations with a learned potential, and not DFT, 3 runs (81 atoms): 1 s each on one shared H100."]}